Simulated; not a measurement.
{"formula": "Na2InTiS4", "space_group": "P2/m", "property": "a calculation that gave no result", "of": {"calculation": "an absorption spectrum", "settings": {"gap": "HSE06", "wavelength": 589, "thickness": 500}}, "method": {"name": "an absorption spectrum, for the crystal as relaxed in r²SCAN", "program": "dft"}, "notes": ["The remaining notes are on the crystal's structure and ground state.", "r²SCAN can choose the wrong magnetic order, or give one to a crystal that really has none."], "caution": "The crystal's structure or ground state is in some doubt; see the notes after the results.", "structure": {"cell": {"a": 6.578, "b": 3.714, "c": 6.901, "beta": 108.36}, "sites": [["Na", "1a", 0, 0, 0], ["Na", "1e", 0.5, 0.5, 0], ["In", "1f", 0, 0.5, 0.5], ["Ti", "1g", 0.5, 0, 0.5], ["S", "2m", 0.2493, 0, 0.7156], ["S", "2n", 0.274, 0.5, 0.2862]], "relaxed_in": "r²SCAN", "starting_structure": "a calculated one from the Alexandria database"}, "ground_state": {"method": "r²SCAN", "program": "dft", "energy_above_hull_meV_per_atom": 31, "magnetic_order": "antiferromagnetic"}, "notes_on_the_results": {"notes": ["The electrons settled in another state when the spectrum was calculated.", "The remaining notes are on the crystal's structure and ground state.", "Calculated moments can open a gap as narrow as this crystal's in one that is really a metal, as r²SCAN's do in TaSe₂, though a real gap may also be wider."]}, "run_times": {"this_calculation": ["r²SCAN single point with independent-particle optics (32 atoms, 150 k-points, 1 k-point for the optics, 59 empty bands, spin-polarised): 5.5 min on 16 vCPUs (Intel Xeon)."]}}